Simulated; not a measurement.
{"formula": "K2ZrSi3O9", "space_group": "P6_3/m", "property": "point defect", "of": {"defect": "Si on Zr's site"}, "method": {"name": "r²SCAN supercell at one k-point, searched from several starting structures in PBEsol, relaxed in VASP, given its energies by single points in our DFT code, corrected for its size, and set against HSE06's band edges", "program": "VASP 6.6.1 for the supercells' structures, with our DFT code for their energies, our DFT code for the band edges and the permittivity, and pydefect 0.10.1 for the correction", "known_error": "This sort of defect wasn't checked systematically, but donors' levels deeper than 0.1 eV were 0.4 eV from measured ones on average, and anion vacancies' 0.6 eV, and localised holes were up to 0.8 eV too deep; formation energies were 0.5 eV off for Schottky and Frenkel pairs, nearly all in halides, and a like calculation of neutral oxygen vacancies was 0.8 eV off. All those tests but the oxygen vacancies' had VASP's energies for the supercells, and not our DFT code's. The cells weren't relaxed again in our DFT code, which would usually change the energies only slightly. A capture's relaxation and emission peak are more sensitive to that."}, "notes": ["Charges from +2 to −2 were calculated, in a supercell of 90 atoms whose images lie 10.2 Å apart. There, at one mean-value k-point, away from Γ, VASP relaxed 18 defect structures with PBEsol, and then, with r²SCAN, the best at each charge that the defect held. A relaxation stops, often at its first step in the second functional, once it is predicted to gain under 4 meV more in the first or 8 meV in the second, and that gain is counted. One that runs out of steps may have up to 50 meV left. The size correction (after Kumagai and Oba) uses a static permittivity of 8.8 to 9.4 by axis.", "An electron that might trap itself beside it wasn't sought. Only the nearest neighbours are listed, so longer bonds may be left out. HSE06 often makes so wide a gap too narrow, by a few tenths of an eV or, in the widest, by over 2 eV, so levels may lie further from one edge or both than is given, and one just inside the true gap may be missed. The edges' error also passes into the formation energies of charged states, and of those with a shallow or localised carrier.", "The remaining notes are on the crystal's structure and ground state.", "The gap in r²SCAN is typically 20 to 30% too narrow, by our tests."], "caution": "Some of these results are doubtful; see the notes after them.", "values": {"host_band_gap_eV": 6.68, "stable_charges": [1, 0], "transition_levels": [{"charges": "+1/0", "above_valence_band_eV": 1.43, "below_conduction_band_eV": 5.25, "kind": "hole localised at the defect"}], "formation_energy_with_fermi_level_at_valence_band_top_eV": {"+1": -0.6, "0": 0.83, "-2": 14.36}, "formation_energy_with_fermi_level_in_mid_gap_eV": 0.83, "growth_for_these_energies": {"favours_the_defect": "most", "chemical_potentials_from_elements_at_0_K_eV": {"Si": 0.0, "Zr": -2.99}, "in_equilibrium_with": ["solid K₂Si₄O₉ from the Materials Project"]}, "opposite_growth": {"chemical_potentials_from_elements_at_0_K_eV": {"Si": 0.0, "Zr": -1.94}, "in_equilibrium_with": ["solid K₂ZrSi₂O₇ from the Materials Project", "solid ZrSiO₄ from the Materials Project"], "adds_to_formation_energy_eV": 1.05}, "unpaired_electrons": {"+1": 1, "0": 0}, "capture_of_a_carrier": {"charge_before": 1, "captures": "electron", "zero_phonon_line_eV": 5.25, "relaxation_energy_eV": 1.75, "mean_phonon_energy_meV": 86, "huang_rhys_factor": 20.5, "classical_barrier_to_nonradiative_capture_eV": 1.74, "emission_peak_if_radiative_eV": 3.49, "emission_width_at_300_K_eV": 0.95}}, "structure": {"cell": {"a": 6.927, "c": 10.242}, "sites": [["K", "4f", "1/3", "2/3", 0.0547], ["Zr", "2b", 0, 0, 0], ["Si", "6h", 0.3859, 0.1241, 0.25], ["O", "6h", 0.4841, 0.3949, 0.25], ["O", "12i", 0.0161, 0.7611, 0.6167]], "relaxed_in": "r²SCAN", "starting_structure": "a measured one from the Crystallography Open Database"}, "ground_state": {"method": "r²SCAN", "program": "our DFT code", "energy_above_hull_meV_per_atom": 0, "magnetic_order": "none"}, "notes_on_the_results": {"notes": ["Aligned by the mean electrostatic potential, HSE06's valence-band top lies 0.81 eV below r²SCAN's, and its conduction-band bottom 0.24 eV above r²SCAN's, whose gap is 5.63 eV with the supercell's settings. Unless it is said below, a deep level stays put while those edges move, so its depth changes by that edge's shift.", "The formation energies and levels are from single points in our DFT code with r²SCAN, at the same k-point, on the structures that VASP relaxed: the perfect cell's and the defect's at charges of +2, +1, 0 and −2, and also as the trapped hole distorts it. The elements' energies are our DFT code's too, as the chemical potentials are. The structures, the spins, the orbitals that decide which states count and the relaxation that follows a capture are VASP's. So are r²SCAN's own gap and band edges above, and the energy by which the perfect crystal traps a carrier, which therefore compares only roughly with the energies here.", "At the level (+1/0) the hole is localised on a pair of O that were 2.57 Å apart. Its energy is taken from the orbital that it empties, in the distorted cell with that orbital filled, since r²SCAN would spread it out, and moves with the valence-band top from r²SCAN to HSE06. No negative state was found to be stable in the gap (though the crossing (0/−2) lies only 0.08 eV inside the conduction band).", "At a charge of 0, it has 6 O at 1.82 Å, where Zr had 6 O at 2.09 Å. At a charge of +1 the defect has the localised hole. It is shared by two O, which close from 2.57 to 2.20 Å and hold 46% and 43% of its orbital.", "At a charge of −2 it or the atoms near it can rearrange, but the best such structure that was found misses being stable by 0.16 eV where it comes nearest: it has 3 O at 1.81 Å, where Zr had 6 O at 2.09 Å (of which 3 O are now 2.91 to 2.99 Å away), and lies 0.4 Å off the site, and 4 O atoms have moved 0.7 to 0.9 Å away from the defect's site.", "At a charge of +1 the defect can capture an electron from the conduction-band bottom, which frees 5.25 eV. The atoms then move, by 3.0 amu^½ Å in mass-weighted distance, and give 1.75 eV to phonons, so the emission peaks at 3.49 eV. Of that relaxation, 0.46 eV is the correction for the cell's size, mostly for the ions' polarisation beyond it. The motion and its forces are only those within the cell. By the forces that set off that motion, the phonons' mean energy is 86 meV, and so the Huang–Rhys factor is 20. That makes the band 0.91 eV wide at half its height in the cold, and 0.95 eV at 300 K. The two states' parabolas cross 1.7 eV up, which is the classical barrier to capture without light. Any error in HSE06's gap passes into these energies. Stiff modes rule the phonons' mean energy, so the Huang–Rhys factor is a lower bound. The electron is taken from its band's edge, though by this method it first traps itself in this crystal, by 0.80 eV, which would lower the zero-phonon line by as much. In our tests in GaN, this method's emission peaks were 0.15 to 0.9 eV too low.", "By this method a hole also traps itself in the perfect crystal, by 0.95 eV, so no more than the rest of its depth binds it to the defect.", "With the Fermi level at the valence-band top, the formation energy is 1.58 eV at a charge of +2. By these runs that charge is never stable, and in a larger cell the defect may not keep it.", "O₂ is taken as no richer than at 1000 K and 1 bar, and all else is at 0 K. With the Fermi level less than 0.60 eV above the valence-band top its energy is below zero, so it would form until it had pushed the Fermi level back."]}, "run_times": {"this_property": ["Our DFT code, r²SCAN single point (30 atoms, 48 k-points): 14 s on 4 vCPUs (Intel Xeon 6975P-C).", "Our DFT code, HSE06 single point with band energies (30 atoms, 18 k-points, bands at 1 k-point): 97 s on 16 vCPUs (Intel Xeon).", "Our DFT code, r²SCAN single point with band energies (30 atoms, 75 k-points, bands at 4 k-points): 9 s on 16 vCPUs (Intel Xeon).", "Our DFT code, r²SCAN DFPT Γ-point phonons, permittivity and Born charges with their ground state (30 atoms, 48 k-points, further k-points of its own for the field's response): 2.6 min on 16 vCPUs (Intel Xeon).", "pydefect, finite-size charge corrections, 21 runs: 2 to 5 s each on 4 vCPUs, summing to 62 s.", "Our DFT code, r²SCAN single point, 6 runs (90 atoms, 1 k-point): from 18 s (charged cell) to 67 s (spin-polarised, charged cell) on 4 vCPUs (Intel Xeon), summing to 3.0 min.", "Our DFT code, r²SCAN single point with band energies (30 atoms, 75 k-points, bands at 13 k-points): 29 s on 4 vCPUs (Intel Xeon).", "Its runs, timed or not, include those on the perfect crystal, and any on an element, but not those behind its hull of competing phases."]}}